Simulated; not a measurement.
{"formula": "RbSrFe2Br8", "space_group": "P1", "property": "magnetic ground state among collinear orders", "method": {"name": "r²SCAN+U+rVV10 (U = 2.5 eV on Fe)", "program": "dft", "known_error": "On oxides and halides with a U in our tests, it told rightly whether a magnet has a net moment or is an antiferromagnet in 158 of 184, missed measured ordered moments by 0.3 μB on average, and gave an order to 10 of 11 that really have none. Its competing phases and elements may have used any of our builds. Put on one zero, their energies agreed within 0.13 meV per atom in nine of ten, but about one magnetic run in fifty ended in another state."}, "notes": ["The moments are spins alone, and a site's is that within a sphere whose radius is about 0.4 of its atom's shortest bond.", "A label such as Fe1 counts that element's sites, in the structure's order.", "In our tests on five chlorides and bromides, the gap in r²SCAN with a U was up to 1.5 eV too narrow.", "With a U, an order of the d orbitals can distort a crystal far more than it really does."], "caution": "Some of these results are doubtful; see the notes after them.", "structure": {"cell": {"a": 6.159, "b": 6.469, "c": 11.21, "alpha": 86.59, "beta": 86.35, "gamma": 65.02}, "sites": [["Rb", "1a", 0, 0, 0], ["Sr", "1a", 0.9294, 0.095, 0.4636], ["Fe", "1a", 0.2436, 0.3649, 0.2288], ["Fe", "1a", 0.624, 0.5868, 0.7195], ["Br", "1a", 0.1789, 0.7525, 0.2735], ["Br", "1a", 0.2375, 0.8899, 0.7015], ["Br", "1a", 0.3925, 0.243, 0.0293], ["Br", "1a", 0.4342, 0.1113, 0.4034], ["Br", "1a", 0.5923, 0.238, 0.7035], ["Br", "1a", 0.765, 0.6067, 0.9037], ["Br", "1a", 0.8257, 0.3922, 0.2388], ["Br", "1a", 0.8957, 0.5851, 0.5594]], "relaxed_in": "r²SCAN+U+rVV10 (U = 2.5 eV on Fe)", "starting_structure": "a calculated one from the Alexandria database"}, "values": {"magnetic_order": "antiferromagnetic", "kind_of_order_is_decided_in_this_method": true, "net_moment_μB_per_formula_unit": 0.0, "site_moments_μB": {"Fe1": [3.53, -3.53], "Fe2": [3.87, -3.87], "Br3": [0.04, -0.04], "Br6": [0.15, -0.15], "Br1": [0.04, -0.04], "Br5": [0.13, -0.13], "Br7": [0.03, -0.03], "Br8": [0.12, -0.12], "Br2": [0.12, -0.12]}, "list_of_orders": [{"order": "the ground state's order (spins opposed in all of the Fe1–Fe1 pairs at 6.16 Å, all of the Fe1–Fe2 pairs at 6.35 Å, none at 6.37 Å and none of the Fe1–Fe1 pairs at 6.47 Å)", "energy_meV_per_magnetic_atom": -3.9}, {"order": "spins opposed in all of the Fe1–Fe1 pairs at 6.16 Å, none of the Fe1–Fe2 pairs at 6.35 Å, none at 6.37 Å and none of the Fe1–Fe1 pairs at 6.47 Å", "energy_meV_per_magnetic_atom": -3.4}, {"order": "spins opposed in all of the Fe1–Fe1 pairs at 6.16 Å, all of the Fe1–Fe2 pairs at 6.35 Å, all at 6.37 Å and none of the Fe1–Fe1 pairs at 6.47 Å", "energy_meV_per_magnetic_atom": -2.5}, {"order": "parallel spins", "energy_meV_per_magnetic_atom": 0}]}, "ground_state": {"method": "r²SCAN+U+rVV10", "program": "dft", "energy_above_hull_meV_per_atom": 54}, "notes_on_the_results": {"notes": ["By their coarse meshes of k-points, the list's energies can be several meV off.", "The crystal's relaxation began in space group P-3 with 12 atoms in the primitive cell, and didn't keep that symmetry.", "Spins are opposed in all of the Fe1–Fe1 pairs at 6.16 Å and in all of the Fe2–Fe2 pairs at 6.16 Å. The spins form (100) layers 2.1 to 3.5 Å apart, two up and two down. With its spins parallel, the net moment is 9.00 μB per formula unit, which counts the spin outside the spheres too.", "This is the lowest state found from 17 collinear starts. The list's distances and energies, per Fe, are from rougher runs with fewer k-points, on the structure relaxed from parallel spins. With the full k-points, and relaxed only where that promised a gain, this state lies 3.8 meV per Fe below parallel spins. Relaxing this order promised next to no gain, so its structure is the one to which the parallel start relaxed. The list leaves out further states, from −2.0 up.", "The electrons with a U may settle in several states, and this is the lowest that a search found in this cell. The orbitals with a U have less symmetry than the starting structure, and the atoms were free to follow. A run that starts from free atoms' orbitals, with high parallel spins, ends instead in a metal. That lies 35 meV per atom above the lowest state that a search of the orbitals finds, with both on a starting guess that a learned potential had relaxed and DFT hadn't."]}}